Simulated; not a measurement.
{"material": "amorphous SiO₂/largely crystalline HfO₂ with an oxide layer of Tb", "family": "dipole layers between amorphous silica and largely crystalline hafnia", "design": {"dopant": "Tb", "codopant": null, "share": 50}, "added_cations_1e14_per_cm2": {"Tb": 7.26}, "method": "Learned potentials made this structure. NEP89 quenched the two films, and PET-MAD relaxed them, and then, with every mass set to 25 u, melted the middle of the stack at 5000 K, held it at 3200 K for 4.5 ps, cooled it to 1400 K in 9 ps and then to 100 K, and relaxed it. r²SCAN in our DFT code at 500 eV (PAW, Γ point, dipole correction) then relaxed it for up to 12 steps, towards 0.12 eV/Å. Atoms tagged 0 stayed where the potentials put them, and those tagged 2 moved as one body. The undoped stacks' and crystalline oxides' values were calculated beforehand in our DFT code, with the same PAW files. A threshold shift is the vacuum step of a blank, which is the same stack with a layer of HfO₂, less this stack's. The learned potential is poor for open 4f shells, so it melted Y in place of Tb, and only the DFT relaxation tells the two apart. There Tb is trivalent, with its 4f electrons held in the core, so their levels are left out of the gap.", "check_against_measurements": "This method missed its check: for six elements, differences between mean shifts were 0.32 V off, where 0.25 was allowed and predicting no change gives 0.44. That supports a large change's direction, and not its size. The other quantities are unchecked. No measured shift was compared for Tb.", "limits": "There is no silicon channel, gate metal or fixed charge, and the layer was put at the interface by hand. The potentials have no explicit long-range electrostatics. PET-MAD's energies favour large dipoles more than r²SCAN's do, so it probably exaggerates differences between layers. The slab's free faces can set its gap. The melt's height is fixed by an assumed volume for each oxide, which the added thickness mostly repeats.", "note": "This is one small glass. Its step scatters from glass to glass by 0.6 to 1.2 V, depending on the layer, so only the mean of many is a prediction. A state's shares are as our DFT code divides it among the atoms, and another division would give other shares.", "caution": "Some of these results are doubtful; see the notes after them.", "zero_of_the_shifts": "The blank only adds HfO₂ to HfO₂, which should shift nothing, yet its vacuum step lies 0.26 ± 0.05 V from that of the stack with no layer, for an unknown cause. So the zero of these shifts is unsure by about that much, and those from the blank were mostly more negative than the measured ones.", "threshold_shift_of_all_cells_V": {"mean": -0.387, "standard_error": 0.08, "cells": 128, "mean_from_the_stack_with_no_layer": -0.123}, "r2SCAN": {"vacuum_step_hafnia_less_silica_eV": -2.135, "slab_gap_eV": 3.947, "highest_filled_state_shares": {"Si": 0.04, "O": 0.95, "Hf": 0.0, "Tb": 0.01}, "lowest_empty_state_shares": {"Si": 0.01, "O": 0.5, "Hf": 0.1, "Tb": 0.38}, "threshold_shift_V": 0.519, "largest_force_left_eV_per_angstrom": 0.099, "dopants": {"Tb": {"effective_coordination_number": 4.92, "oxygen_bond_angstrom": 2.256, "share_of_its_oxygens_on_Si": 0.56, "share_of_its_oxygens_on_Hf": 0.44}}, "Si_O_Si_bridges": 41, "oxygens_on_one_Si": 14, "O_O_bonds": 0}, "structure_from_the_learned_potentials": {"cell_angstrom": [10.5, 10.5, 29.0], "elements": "Si O Si O O O O O O Si O O O O Si Si O Si O Si O O O O Si O Si Si O O Si O O Si Si Si O O O Si O Si O O O Si Si Si Si O O O O O O O O O O O Si Si O O Si O O Si O O O O Hf O O O O O O O O O O O Hf Hf Hf O Hf O O O O O Hf Hf O O Hf O Hf O O O Hf O O O O Hf Hf O O Hf O O O O Hf Hf O O Hf Hf O O Hf O O Hf O O O Hf Hf O O O Hf O Hf O Hf O Tb Tb Tb O O Tb O O O O O O Tb O O Tb Tb O Tb O", "tags": "11101010110010101110000110000110000010011010110111100110111000100001110011112122211211121222111221212222121122212221211121121112211112211221222211111111111111111111", "positions_angstrom": [[8.872, 4.976, 15.427], [10.49, 0.914, 10.237], [1.662, 7.642, 13.379], [9.895, 1.526, 6.05], [4.359, 3.522, 16.184], [2.95, 8.216, 5.328], [10.407, 4.527, 15.362], [3.954, 6.67, 8.753], [8.72, 1.69, 12.139], [9.258, 8.3, 12.831], [7.539, 0.433, 5.282], [5.524, 9.154, 5.253], [1.575, 7.375, 11.783], [8.316, 4.594, 7.694], [6.352, 9.443, 10.771], [4.426, 3.384, 8.576], [2.75, 4.106, 12.259], [7.257, 4.492, 8.931], [1.933, 2.547, 10.293], [0.412, 2.685, 6.593], [1.203, 8.597, 7.239], [1.874, 0.763, 8.217], [1.94, 2.366, 6.177], [7.465, 5.99, 9.663], [7.519, 6.591, 11.164], [10.326, 4.081, 6.028], [7.068, 9.426, 5.723], [8.041, 10.284, 8.323], [0.317, 2.795, 8.222], [5.086, 9.006, 9.882], [9.967, 0.752, 11.799], [9.375, 7.399, 7.273], [2.1, 6.208, 6.822], [9.219, 7.242, 5.656], [4.06, 9.236, 5.982], [2.875, 1.327, 7.027], [0.06, 7.786, 13.795], [3.12, 4.274, 8.247], [8.546, 5.795, 5.331], [6.745, 4.857, 13.516], [6.062, 0.112, 11.789], [1.636, 7.568, 6.049], [6.771, 8.002, 11.377], [5.764, 4.244, 8.222], [7.431, 3.337, 10.012], [3.185, 2.871, 11.277], [8.265, 1.59, 6.158], [4.003, 8.289, 8.976], [1.43, 7.546, 10.186], [4.467, 3.088, 10.221], [7.579, 10.043, 9.829], [0.289, 7.352, 5.123], [3.415, 0.221, 5.984], [8.323, 4.664, 13.899], [2.582, 8.583, 9.707], [9.588, 9.929, 7.987], [6.758, 5.417, 12.01], [3.66, 1.636, 12.202], [9.774, 9.637, 12.04], [7.849, 1.303, 7.737], [10.303, 8.498, 8.037], [2.657, 5.803, 8.297], [1.577, 6.085, 9.473], [7.112, 9.356, 7.355], [8.732, 4.411, 6.15], [4.313, 8.902, 7.534], [8.168, 8.371, 5.122], [0.999, 1.722, 9.255], [0.665, 1.306, 12.827], [0.032, 8.12, 9.602], [4.19, 2.051, 7.673], [7.878, 3.098, 5.657], [4.307, 10.109, 18.109], [4.452, 9.147, 16.333], [0.773, 5.844, 20.233], [0.787, 0.641, 20.184], [0.764, 4.228, 23.877], [7.731, 3.167, 19.928], [4.265, 4.228, 23.877], [0.765, 9.477, 23.878], [9.517, 1.819, 21.868], [2.482, 0.655, 18.135], [5.831, 5.812, 14.441], [7.765, 9.476, 23.877], [7.801, 9.789, 18.553], [4.012, 4.578, 17.889], [6.183, 7.191, 19.766], [4.266, 9.476, 23.878], [2.42, 7.114, 19.743], [6.016, 9.794, 22.058], [6.014, 1.821, 21.868], [9.516, 9.793, 22.057], [7.87, 8.39, 20.044], [6.0, 3.704, 18.165], [0.682, 4.522, 18.589], [2.515, 8.326, 23.448], [4.262, 7.036, 23.815], [2.183, 5.978, 18.081], [9.516, 3.077, 23.45], [2.317, 6.409, 14.248], [4.266, 5.662, 22.347], [7.768, 4.227, 23.878], [7.768, 7.035, 23.818], [4.267, 1.787, 23.825], [9.55, 7.254, 19.745], [2.515, 4.546, 22.059], [9.524, 0.551, 18.263], [7.45, 9.175, 16.672], [9.516, 4.541, 22.055], [6.016, 3.076, 23.451], [9.516, 8.326, 23.449], [7.671, 0.681, 20.152], [0.766, 7.035, 23.822], [4.267, 0.414, 22.352], [2.51, 7.072, 21.864], [5.74, 8.94, 18.904], [0.766, 1.786, 23.824], [8.463, 6.496, 15.81], [7.886, 4.622, 18.486], [0.784, 9.834, 18.459], [2.517, 1.824, 21.87], [2.328, 3.433, 18.044], [9.497, 1.967, 19.742], [2.516, 3.078, 23.452], [4.304, 6.219, 19.997], [6.616, 6.321, 18.021], [2.506, 2.031, 19.684], [6.017, 4.544, 22.06], [6.016, 7.07, 21.866], [5.919, 2.159, 19.732], [7.796, 5.854, 20.231], [4.246, 6.161, 16.557], [0.772, 3.15, 20.063], [7.767, 0.412, 22.35], [0.765, 5.663, 22.348], [9.497, 8.593, 18.182], [2.263, 2.785, 14.541], [7.766, 1.785, 23.82], [0.767, 0.414, 22.351], [9.583, 5.856, 18.286], [7.768, 5.661, 22.348], [9.519, 7.069, 21.866], [6.016, 8.327, 23.448], [2.517, 9.798, 22.061], [6.663, 2.165, 11.62], [6.223, 2.63, 16.258], [6.201, 7.35, 16.106], [4.296, 0.684, 20.108], [8.215, 8.654, 13.978], [9.394, 8.443, 15.852], [0.786, 8.385, 19.91], [2.417, 8.968, 13.914], [2.921, 8.613, 18.515], [7.871, 4.051, 16.372], [0.971, 9.093, 16.559], [4.173, 3.263, 19.755], [0.662, 3.528, 13.513], [8.97, 6.993, 11.852], [5.941, 1.042, 17.906], [2.552, 0.745, 13.735], [3.759, 4.601, 14.342], [9.558, 3.344, 18.228], [2.747, 7.785, 16.228], [6.013, 3.379, 13.61]]}, "structure_after_r2SCAN": {"cell_angstrom": [10.5, 10.5, 29.0], "elements": "Si O Si O O O O O O Si O O O O Si Si O Si O Si O O O O Si O Si Si O O Si O O Si Si Si O O O Si O Si O O O Si Si Si Si O O O O O O O O O O O Si Si O O Si O O Si O O O O Hf O O O O O O O O O O O Hf Hf Hf O Hf O O O O O Hf Hf O O Hf O Hf O O O Hf O O O O Hf Hf O O Hf O O O O Hf Hf O O Hf Hf O O Hf O O Hf O O O Hf Hf O O O Hf O Hf O Hf O Tb Tb Tb O O Tb O O O O O O Tb O O Tb Tb O Tb O", "tags": "11101010110010101110000110000110000010011010110111100110111000100001110011112122211211121222111221212222121122212221211121121112211112211221222211111111111111111111", "positions_angstrom": [[8.888, 4.709, 15.249], [10.467, 0.863, 10.195], [1.698, 7.458, 13.318], [9.895, 1.526, 6.05], [4.502, 3.137, 16.053], [2.95, 8.216, 5.328], [10.43, 4.292, 15.189], [3.954, 6.67, 8.753], [8.745, 1.552, 12.15], [9.287, 8.163, 12.741], [7.539, 0.433, 5.282], [5.524, 9.154, 5.253], [1.617, 7.285, 11.722], [8.316, 4.594, 7.694], [6.35, 9.403, 10.779], [4.426, 3.384, 8.576], [2.792, 3.968, 12.25], [7.259, 4.475, 8.908], [1.897, 2.515, 10.301], [0.412, 2.685, 6.593], [1.203, 8.597, 7.239], [1.874, 0.763, 8.217], [1.94, 2.366, 6.177], [7.445, 5.986, 9.581], [7.532, 6.537, 11.085], [10.326, 4.081, 6.028], [7.068, 9.426, 5.723], [8.041, 10.284, 8.323], [0.317, 2.795, 8.222], [5.076, 8.989, 9.898], [9.977, 0.617, 11.75], [9.375, 7.399, 7.273], [2.1, 6.208, 6.822], [9.219, 7.242, 5.656], [4.06, 9.236, 5.982], [2.875, 1.327, 7.027], [0.092, 7.634, 13.696], [3.12, 4.274, 8.247], [8.546, 5.795, 5.331], [6.758, 4.712, 13.356], [6.055, 0.003, 11.866], [1.636, 7.568, 6.049], [6.835, 7.967, 11.314], [5.764, 4.244, 8.222], [7.476, 3.319, 9.975], [3.202, 2.76, 11.232], [8.265, 1.59, 6.158], [3.999, 8.286, 8.972], [1.428, 7.52, 10.148], [4.474, 3.039, 10.198], [7.529, 10.114, 9.832], [0.289, 7.352, 5.123], [3.415, 0.221, 5.984], [8.325, 4.454, 13.723], [2.569, 8.579, 9.691], [9.588, 9.929, 7.987], [6.738, 5.375, 11.9], [3.654, 1.467, 12.073], [9.787, 9.502, 11.949], [7.849, 1.303, 7.737], [10.303, 8.498, 8.037], [2.657, 5.803, 8.297], [1.553, 6.062, 9.441], [7.112, 9.356, 7.355], [8.732, 4.411, 6.15], [4.313, 8.902, 7.534], [8.168, 8.371, 5.122], [0.978, 1.701, 9.24], [0.698, 1.109, 12.768], [0.026, 8.108, 9.595], [4.19, 2.051, 7.673], [7.878, 3.098, 5.657], [4.395, 9.744, 17.987], [4.524, 8.799, 16.218], [0.86, 5.428, 20.067], [0.89, 0.252, 20.039], [0.861, 3.802, 23.709], [7.846, 2.772, 19.768], [4.362, 3.802, 23.709], [0.862, 9.051, 23.71], [9.614, 1.393, 21.7], [2.578, 0.316, 17.985], [5.872, 5.639, 14.322], [7.862, 9.05, 23.709], [7.877, 9.408, 18.442], [4.176, 4.217, 17.755], [6.262, 6.776, 19.602], [4.364, 9.051, 23.71], [2.491, 6.724, 19.569], [6.113, 9.368, 21.89], [6.111, 1.395, 21.7], [9.614, 9.368, 21.889], [7.936, 7.972, 19.9], [6.117, 3.281, 18.016], [0.778, 4.155, 18.39], [2.612, 7.9, 23.28], [4.359, 6.611, 23.647], [2.193, 5.683, 17.884], [9.613, 2.651, 23.282], [2.314, 6.185, 14.15], [4.363, 5.236, 22.179], [7.865, 3.801, 23.71], [7.865, 6.609, 23.65], [4.364, 1.361, 23.657], [9.631, 6.857, 19.586], [2.612, 4.12, 21.891], [9.613, 0.182, 18.113], [7.514, 8.872, 16.562], [9.614, 4.115, 21.887], [6.113, 2.65, 23.283], [9.614, 7.9, 23.281], [7.768, 0.285, 20.014], [0.863, 6.609, 23.654], [4.364, -0.011, 22.184], [2.607, 6.646, 21.696], [5.81, 8.515, 18.744], [0.864, 1.36, 23.656], [8.487, 6.217, 15.67], [7.984, 4.23, 18.32], [0.874, 9.457, 18.344], [2.614, 1.398, 21.702], [2.482, 3.119, 17.923], [9.606, 1.593, 19.571], [2.613, 2.652, 23.284], [4.377, 5.796, 19.793], [6.643, 5.89, 17.863], [2.616, 1.669, 19.53], [6.114, 4.118, 21.892], [6.114, 6.644, 21.698], [6.034, 1.758, 19.583], [7.882, 5.442, 20.062], [4.27, 5.753, 16.391], [0.868, 2.759, 19.865], [7.864, -0.014, 22.182], [0.862, 5.238, 22.18], [9.572, 8.234, 18.073], [2.314, 2.545, 14.472], [7.863, 1.359, 23.652], [0.864, -0.012, 22.183], [9.66, 5.488, 18.108], [7.865, 5.235, 22.18], [9.616, 6.643, 21.698], [6.113, 7.901, 23.28], [2.614, 9.372, 21.893], [6.718, 2.041, 11.522], [6.357, 2.215, 16.084], [6.243, 7.08, 15.994], [4.398, 0.277, 19.963], [8.248, 8.496, 13.893], [9.454, 8.163, 15.736], [0.862, 7.979, 19.773], [2.481, 8.747, 13.888], [2.997, 8.276, 18.416], [7.93, 3.741, 16.193], [1.035, 8.766, 16.456], [4.302, 2.861, 19.642], [0.76, 3.342, 13.361], [8.998, 6.869, 11.757], [6.049, 0.643, 17.776], [2.603, 0.529, 13.632], [3.845, 4.374, 14.308], [9.653, 2.965, 18.042], [2.786, 7.455, 16.106], [5.99, 3.252, 13.407]]}, "notes_on_the_results": {"known_limit": "Where our DFT code holds a lanthanide's 4f shell in the core, it uses pslibrary's PAW files with an added f projector. That projector was set by agreement with VASP, so a repeat in VASP isn't wholly independent. "}, "run_times": ["melt and quench of 2 cells with the learned potential PET-MAD, 64 runs (164 atoms): 2,140 to 5,360 s each on 4 vCPUs (AMD EPYC, Intel Xeon).", "r²SCAN relaxation in our DFT code, 128 runs (164 atoms): 125 to 1,209 s each on 16 vCPUs (AMD EPYC, Intel Xeon).", "HSE06 single point in our DFT code, 4 runs (164 atoms): 485 to 1,834 s each on 16 vCPUs (AMD EPYC, Intel Xeon)."]}